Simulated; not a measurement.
{"formula": "CaMn7O12", "space_group": "Im-3", "property": "magnetic moments under pressure", "method": {"name": "r²SCAN+U (U = 1.7 eV on Mn), from cells of slightly less and more volume with the shape and atoms relaxed, at 0 K", "program": "dft", "known_error": "In our tests of r²SCAN on three strongly magnetic metals, the net moment's fall with pressure was within 12% of the measured one in two of them, but three times too small in YFe₂, and in 29 crystals whose d ln m/d ln V was 1 or more, another meta-GGA found no magnetic order in half, and typically differed by a factor of two in the rest."}, "notes": ["The remaining notes are on the crystal's structure and ground state.", "r²SCAN+U can choose the wrong magnetic order, or give one to a crystal that really has none."], "caution": "The crystal's structure or ground state is in some doubt; see the notes after the results.", "values": {"log_moment_slope_with_log_volume": 0.34, "hydrostatic_bulk_modulus_GPa": 199}, "measured": ["Measured on CaMn7O12 (rhombohedral quadruple perovskite, R-3): bulk modulus 190 GPa (single crystal, 300 K, high-pressure single-crystal XRD)."], "structure": {"cell": {"a": 7.388}, "sites": [["Ca", "2a", 0, 0, 0], ["Mn", "6b", 0, 0.5, 0.5], ["Mn", "8c", 0.25, 0.25, 0.25], ["O", "24g", 0, 0.1785, 0.3089]], "relaxed_in": "r²SCAN+U (U = 1.7 eV on Mn)", "starting_structure": "a measured one from the Crystallography Open Database"}, "ground_state": {"method": "r²SCAN+U", "program": "dft", "energy_above_hull_meV_per_atom": 0, "magnetic_order": "ferromagnetic", "kind_of_order_is_decided_in_this_method": false}, "notes_on_the_results": {"notes": ["With 2% less and more volume (steps of 0.02 in ln V), and the shape and atoms relaxed, in the same magnetic order, the pressure changes by +4.18 and −3.79 GPa, which is a bulk modulus of 199 GPa.", "The integral of the spin density's size, which is 1.45 μB per atom, changes by −0.67% when squeezed and by +0.71% when stretched, so d ln m/d ln V is 0.34. The net moment doesn't change.", "The remaining notes are on the crystal's structure and ground state.", "The crystal's relaxation began in space group R-3 with 20 atoms in the primitive cell, and ended within 0.03 Å of the higher symmetry of space group Im-3.", "The Mn ions lie on a symmetry axis and, by a rough count from the net moment, may have their d level partly filled, and no run started from a Jahn–Teller distortion that alternates from ion to ion. So r²SCAN+U could have missed a gap that needs such a distortion, or an order of the orbitals or charges.", "The ground state's Fermi level lies about 1.0 eV above a gap of about 0.5 eV, with 3 electrons between them for every 20 atoms.", "The crystal comes out as a metal with its U, which suits insulators: a U favours moments, and an order of charges or orbitals that would open a gap can be missed."]}, "run_times": {"this_property": ["r²SCAN+U relaxation in a fixed cell, 5 runs (20 atoms, 8×8×8 k-mesh, spin-polarised): from 35 s (1 step) to 60 s (3 steps) on 16 vCPUs (AMD EPYC), summing to 4.4 min."]}}